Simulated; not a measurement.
{"formula": "LaPt4Sn12", "space_group": "Im-3", "property": "Mössbauer parameters", "of": {"nucleus": "119Sn"}, "method": {"name": "r²SCAN", "program": "dft", "known_error": "In our tests its isomer shifts missed 27 measured ones by 0.12 mm/s on average, and its splittings were typically a quarter off, and too large for tin(II)."}, "notes": ["The parameters are for atoms at rest. Velocities are for the γ ray of 23.87 keV. The splitting has the sign of eQVzz, for the excited level's tabulated quadrupole moment Q of −132 mb (Stone, IAEA, INDC(NDS)-0833, 2021).", "The isomer shift is against CaSnO₃ or SnO₂, from the density at the nucleus by a straight line that is fitted to the measured shifts of 27 sites. How well it ranks similar crystals hasn't been tested.", "Spin–orbit coupling is left out, which can move the gradients at and beside Pt and Sn. In our tests it moved some heavy elements' by next to nothing, and Bi's in Bi₂Se₃ by over half.", "The remaining notes are on the crystal's structure and ground state.", "r²SCAN puts grey tin, the reference for Sn, about 0.1 eV per atom too far below white tin, the metal (against the real difference in Mehl et al., arXiv:2010.07168). So a metal's formation energy can be about 0.1 eV too high for each Sn atom, as our fit to measured intermetallics also finds, with a wide scatter. That changes its energy above the hull only where elemental Sn is a competing phase."], "structure": {"cell": {"a": 9.454}, "sites": [["La", "2a", 0, 0, 0], ["Pt", "8c", 0.25, 0.25, 0.25], ["Sn", "24g", 0, 0.1583, 0.3449]], "relaxed_in": "r²SCAN", "starting_structure": "a calculated one from the Alexandria database"}, "values": {"sites": {"Sn": {"isomer_shift_mm_per_s": 2.12, "quadrupole_splitting_mm_per_s": -0.88, "Vzz_1e21_V_per_m2": 9.68, "asymmetry": 0.78, "Vzz_axis": "along ⟨100⟩"}}}, "ground_state": {"method": "r²SCAN", "program": "dft", "energy_above_hull_meV_per_atom": 8, "magnetic_order": "none"}, "notes_on_the_results": {"notes": ["By Löwdin's projections, Sn's valence shell holds 1.50 s and 2.56 p electrons, of which the p orbital along the axis of Vzz holds 0.78 electrons, and the two across it 0.89 each on average. These counts move charge from anions to cations, so they compare only between sites with like neighbours, and to about 0.03 electron. In our tests an imbalance of under 0.2 electron followed the gradient poorly. In a few test crystals an s electron was worth about +3.6 mm/s of shift, and a p electron −0.4."]}, "run_times": {"this_property": ["r²SCAN single point with electric field gradients (17 atoms, 8×8×8 k-mesh): 14 s on 16 vCPUs (Intel Xeon).", "r²SCAN single point with electric field gradients (17 atoms, 6×6×6 k-mesh): 33 s on 4 vCPUs (Intel Xeon).", "r²SCAN single point (17 atoms, 6×6×6 k-mesh): 51 s on 4 vCPUs (Intel Xeon).", "Together these used 9.3 vCPU-minutes."]}}